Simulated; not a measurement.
{"formula": "BiCrS2", "space_group": "R-3m", "property": "plasma frequency and Fermi velocity", "method": {"name": "r²SCAN", "program": "The DFT code and BoltzTraP2 26.3.1", "known_error": "In our tests on 28 metals, its plasma frequencies missed the measured ones by 13% in the median and were mostly too high, most of all in the magnets Fe and FeSn, at 1.7 and 2.6 times the measured."}, "notes": ["BoltzTraP2 interpolated the bands from 352 irreducible k-points. The sums over the Fermi surface are at 300 K, without spin–orbit coupling. The plasma frequency is Drude's, unscreened. All electrons are taken to have one mean free path λ, which isn't calculated. Correlations that make electrons heavier are left out.", "These are the figures of the magnetic order that is given, and can change much with that order.", "The remaining notes are on the crystal's structure and ground state.", "Without a U, r²SCAN can turn an insulating sulfide or selenide with moments into a metal, as r²SCAN did GaV₄S₈ in our tests, though most such metals had no gap in HSE06 either.", "r²SCAN can give a metal moments that are too large, or that the real one lacks, and can choose the wrong order."], "values": {"plasma_frequency_eV": 4.85, "rms_fermi_velocity_1e5_m_per_s": 12.3, "resistivity_times_mean_free_path_1e-16_ohm_m2": 25.8, "lowest_plasma_frequency_eV": 0.75, "highest_plasma_frequency_eV": 5.92, "resistivity_times_mean_free_path_along_best_axis_1e-16_ohm_m2": 17.3, "resistivity_times_mean_free_path_along_worst_axis_1e-16_ohm_m2": null}, "structure": {"cell": {"a": 3.52, "c": 24.515}, "sites": [["Bi", "3a", 0, 0, 0], ["Cr", "3b", 0, 0, 0.5], ["S", "6c", 0, 0, 0.1144]], "relaxed_in": "r²SCAN", "starting_structure": "a calculated one from the Alexandria database"}, "ground_state": {"method": "r²SCAN", "program": "dft", "energy_above_hull_meV_per_atom": 0, "magnetic_order": "antiferromagnetic"}, "notes_on_the_results": {"notes": ["The plasma frequency is 5.92 eV in the ab plane and 0.75 along c, with a root mean square of 4.85. On their own k-mesh, these sums have 0.13 states per eV and atom at the Fermi level.", "The resistivity times λ is 17.3 × 10⁻¹⁶ Ω m² in the ab plane and 1000 along c, with a harmonic mean of 25.8. A product of over 999 isn't given as a value, since it is only rough, and the k-mesh's noise can make it far too low."]}, "run_times": {"this_property": ["r²SCAN single point with band energies, 5 runs (8 atoms, 1,568 k-points, spin-polarised): from 18 s (bands at 52 k-points) to 33 s (bands at 320 k-points) on 16 vCPUs (AMD EPYC), summing to 2.0 min.", "BoltzTraP2, band interpolation and Boltzmann transport, 3 runs (8 atoms, 8 bands): from 12 s (52 irreducible k-points) to 12 s (352 irreducible k-points) on 4 vCPUs (AMD EPYC), summing to 36 s.", "Together these used 34 vCPU-minutes."]}}